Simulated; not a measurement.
{"property": "XPS core-level shifts at a defect", "host": "wurtzite GaN", "formula": "GaN", "space_group": "P6_3mc", "defect": "Sc on a site of Ga next to Sc on a site of Ga", "symbol": "Sc_Ga–Sc_Ga(0)", "charge": 0, "series": ["Core-level shifts of Sc in wurtzite GaN", "Core-level shifts of the host's atoms around a guest on a site of Ga next to Sc on a site of Ga in wurtzite GaN"], "method": "Every value is calculated by DFT, and not measured, in the plane-wave PAW program VASP 6.6.1. The cell has 156 sites, on a lattice from r²SCAN in our DFT code, with one mean-value k-point, a cutoff of 410 eV, a finer grid for the density than usual and the PAW files Ga_d_GW, N and Sc_sv. The start is the lowest state of this charge in an earlier search of many sites, shapes and spins, in r²SCAN and HSE06. Its relaxation is in the meta-GGA r²SCAN, as a closed shell. That state's bonds, charges and core levels are used to choose at most three atoms, within 5.5 Å of the defect. On that structure, r²SCAN, the screened hybrid HSE06 and the GGA PBEsol give each one's binding energy as the difference of two total energies (ΔSCF), without and with a whole core hole. Its electron leaves the cell, the valence electrons relax, and the atoms and the other core electrons are held. The hole has no spin, and there is no spin–orbit coupling. Such an energy holds a constant of the PAW file, so only its shift is given, from a reference in the same supercell. Our own code aligns each cell with the perfect one by its far atoms' core levels, and takes out the potential of a charged defect's images, as Kumagai and Oba's point charges (Phys. Rev. B 89, 195205) in the crystal's calculated static permittivity. Bader charges are from critic2, with the smooth valence density summed in the whole density's basins, so they can differ from all-electron ones. The warm-ups start from neutral atoms' density, which in a charged cell draws a harmless warning from VASP's mixer (BRMIX).", "definitions": "A positive shift is to a higher binding energy. It's that between two peaks of one sample, with one Fermi level, in the limit of few defects. A defect that moves the Fermi level also moves all the peaks together, which isn't counted. A charged defect's own potential is counted, with no screening by free carriers or by a nearby defect of the other sign. The initial-state part is from the Kohn–Sham core level in the ground state, and the screening part is the rest, which is negative where the electrons screen the hole better than at the reference. The final state is the one that an SCF with a closed shell reached, and there are no satellites, widths or intensities. Few atoms lie beside a dilute defect, so a shift doesn't show that its peak could be seen. A small v is a vacancy.", "lab_check": "This method missed its lab check, whose mark was a mean miss of 25%. On 36 shifts of a host's atom with one or two known bonds changed, r²SCAN's mean miss was 0.63 eV, or 56% of the measured shifts' mean size (59% in HSE06 and 52% in PBEsol). Of the 34 that were measured at 0.3 eV or more, it gave 33 the right sign and 1 almost no shift, but it gave the smaller shift of Si–H in silicon the wrong sign. All are lines of O, C, Si, Ge or As, so no metal's line was checked, and none was measured at a lone defect in a bulk crystal. They are of the same bond at a surface, at an interface or in a film, where its strain, screening and charge differ. Our shift was too large in 13 of the 14 where our defect was charged (mostly O–H), and too small in 15 of the 22 where it was neutral. On 6 shifts between two forms of a guest, mostly in heavily doped or implanted samples, r²SCAN's mean miss was 2.55 eV (89%), with every sign right. Most of that miss is from two shifts in SiO₂ between forms of opposite charge, which it made about 2.5 times too large.", "known_error": "In our tests in r²SCAN, a cell about twice as large moved 35 shifts at 16 charged defects by a mean 0.02 eV (1.5% of their mean size) and at most 0.08, and 12 shifts at 6 neutral ones by a mean 0.04 eV (6%) and at most 0.15, at a deep defect in silicon. A cutoff of 600 eV with harder PAW files for the light elements moved 20 shifts by a mean 0.01 eV (0.7%). Like atoms' core levels in the perfect cells differ by up to 0.04 eV, and mostly by under 0.01, so a shift of under 0.1 eV means little. Searching 61 defects again, with three times the random moves, found a lower state at 7 of their 183 stable charges (4%).", "lines": [{"line": "Sc 2p", "atom": "Sc1", "which": "the defect's own Sc", "neighbours_in_r²SCAN": "4 N at 2.05 to 2.07 Å", "Bader_charge_in_r²SCAN_e": 1.86, "against": "the line of Sc_Ga(0) in the same crystal", "shift_eV": {"r²SCAN": -0.04, "HSE06": -0.04, "PBEsol": -0.04}, "agreement_between_methods": "The three methods agree that it's within 0.1 eV of zero. They span 0.00 eV.", "parts_in_r²SCAN_eV": {"initial_state": -0.03, "screening": -0.01}, "alignment_and_images_included_in_r²SCAN_eV": 0.0, "reference_sites_in_r²SCAN": [{"neighbours": "4 N at 2.06 to 2.07 Å", "Bader_charge_e": 1.87}]}, {"line": "N 1s", "atom": "N3", "which": "the N whose bonds the defect changes most, or one of several such, which is on or near a site of its own, 2.0 Å from the nearest part of the defect", "neighbours_in_r²SCAN": "2 Ga at 1.93 Å and 2 Sc at 2.05 to 2.06 Å", "Bader_charge_in_r²SCAN_e": -1.71, "against": "the line of N in the perfect crystal", "shift_eV": {"r²SCAN": -0.69, "HSE06": -0.69, "PBEsol": -0.68}, "agreement_between_methods": "The three methods agree on the sign. They span 0.01 eV, or 1% of their mean size.", "parts_in_r²SCAN_eV": {"initial_state": -0.74, "screening": 0.05}, "alignment_and_images_included_in_r²SCAN_eV": 0.01, "reference_sites_in_r²SCAN": [{"neighbours": "4 Ga at 1.95 Å", "Bader_charge_e": -1.61}]}, {"line": "N 1s", "atom": "N10", "which": "of the N at and around the defect, the one with the largest positive initial-state shift, which is on or near a site of its own, 3.1 Å from the nearest part of the defect", "neighbours_in_r²SCAN": "4 Ga at 1.96 to 1.98 Å", "Bader_charge_in_r²SCAN_e": -1.63, "against": "the line of N in the perfect crystal", "shift_eV": {"r²SCAN": 0.1, "HSE06": 0.11, "PBEsol": 0.08}, "agreement_between_methods": "The three methods don't settle the sign, as at least one is within 0.1 eV of zero. They span 0.03 eV.", "parts_in_r²SCAN_eV": {"initial_state": 0.17, "screening": -0.07}, "alignment_and_images_included_in_r²SCAN_eV": 0.01, "reference_sites_in_r²SCAN": [{"neighbours": "4 Ga at 1.95 Å", "Bader_charge_e": -1.61}]}], "structure_in_r²SCAN": {"shape": "One Sc lies on a 4-fold site of Ga, with 4 N at 2.05 to 2.07 Å. One Sc lies on a 4-fold site of Ga, with 4 N at 2.05 to 2.07 Å. Those two atoms are 3.26 Å apart.", "largest_force_eV_per_Å": 0.03, "triplet_above_the_closed_shell_at_this_structure_and_k_point_eV": 3.21, "nearest_and_most_shifted_atoms": {"columns": "atom, x, y and z (Å from the defect's middle), Bader charge (e), and initial-state shift (eV; Ga 2p, N 1s and Sc 2p) from its own site in the perfect crystal, or for one of the defect's own atoms from its reference", "rows": ["Sc1 0.818 -0.471 1.329 +1.86 -0.03", "Sc2 -0.818 0.471 -1.329 +1.86 -0.06", "N3 -0.880 0.505 0.728 -1.71 -0.74", "N4 -0.790 2.435 -1.924 -1.67 -0.47", "N5 -2.506 -0.530 -1.926 -1.67 -0.48", "N6 2.505 0.513 0.675 -1.67 -0.46", "N7 0.804 -2.424 0.674 -1.67 -0.45", "N8 0.805 -0.464 3.395 -1.67 -0.42", "N9 0.911 -0.523 -1.879 -1.68 -0.36", "N10 -0.786 0.455 -4.422 -1.63 +0.17", "Ga11 -0.784 2.336 -3.857 +1.61 +0.00", "Ga12 -2.417 -0.484 -3.858 +1.61 +0.01", "Ga13 0.837 -0.479 -3.833 +1.60 +0.07", "Ga14 -2.396 3.256 -1.243 +1.61 +0.00", "Ga15 -4.021 0.448 -1.246 +1.61 +0.00", "Ga16 0.828 -2.360 -1.261 +1.61 -0.03"]}, "references": {"Sc_Ga(0)": "One Sc lies on a 4-fold site of Ga, with 4 N at 2.06 to 2.07 Å."}, "primitive_cell_Å": ["3.1839 0.0000 0.0000", "-1.5920 2.7574 0.0000", "0.0000 0.0000 5.1846"], "supercell_matrix": [[3, -1, 1], [-2, -3, 2], [1, -2, -2]], "nearest_image_Å": 12.6}, "run_times": ["r²SCAN relaxation in VASP, with core levels and a triplet's single point, 2 runs (156 atoms): 599 to 1,664 s each on 16 vCPUs (AMD EPYC, Intel Xeon).", "r²SCAN relaxation of the perfect cell in VASP, with core levels (156 atoms): 701 s on 16 vCPUs (AMD EPYC).", "r²SCAN single point in VASP, and its Bader charges in critic2, 3 runs (156 atoms): 527 to 657 s each on 16 vCPUs (AMD EPYC).", "r²SCAN single points without a core hole and with each, in VASP, from a semilocal warm-up, 3 runs (156 atoms): 970 to 3,024 s each on 16 vCPUs (AMD EPYC, Intel Xeon).", "HSE06 single point without a core hole, in VASP, from a semilocal warm-up, 3 runs (156 atoms): 3,015 to 3,803 s each on 16 vCPUs (AMD EPYC).", "HSE06 single point with a core hole, in VASP, from a semilocal warm-up, 5 runs (156 atoms): 1,786 to 3,535 s each on 16 vCPUs (AMD EPYC, Intel Xeon).", "PBEsol single points without a core hole and with each, in VASP, from a semilocal warm-up, 3 runs (156 atoms): 486 to 2,310 s each on 16 vCPUs (AMD EPYC).", "PBEsol single point without a core hole, in VASP, from a semilocal warm-up (156 atoms): 181 s on 16 vCPUs (Intel Xeon)."]}